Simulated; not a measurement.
{"formula": "C7H9CoNO7", "space_group": "P-1", "property": "refractive index and optical absorption", "method": {"name": "r²SCAN+U+rVV10 by independent particles, moved to HSE06's gap, without excitons, local fields, phonons or spin–orbit coupling", "program": "dft", "known_error": "We have no test on magnets, and in our tests on 54 other crystals with direct gaps over 1.2 eV, it missed the refractive index measured below the gap by 3% on average."}, "notes": ["In a magnet one shift for all transitions is crude, and those within an ion's own shell, which colour many such crystals, are missing. Local fields would lower the index and the absorption most for light polarised perpendicular to its layers. In our tests on four layered semiconductors, that index less the one within the layers was 0.2 to 0.6 too high, so a large birefringence may be half the real one, and a small one many times too small or of the wrong sign.", "The onsets share the error of HSE06's gap. In our tests on 44 magnetic insulators of 3d metals, HSE06 missed the measured gap, mostly an edge of absorption, by 0.7 eV on average, and was usually too wide.", "The remaining notes are on the crystal's structure and ground state.", "In our tests on oxides, the gap in r²SCAN with a U missed measured ones by 0.5 eV on average, and was about as often too wide as too narrow.", "r²SCAN+U+rVV10 can choose the wrong magnetic order, or give one to a crystal that really has none."], "caution": "The crystal's structure or ground state is in some doubt; see the notes after the results.", "values": {"refractive_index_at_long_wavelengths": 1.74, "electronic_permittivity": 3.02, "refractive_index_at_589_nm": 1.77, "refractive_index_at_589_nm_by_polarisation": {"at 36° from c": 1.62, "at 24° from b": 1.82, "at 38° from a": 1.87}, "birefringence_at_long_wavelengths": 0.224, "birefringence_at_589_nm": 0.25, "abbe_number": 28, "onset_of_direct_absorption_at_1_per_μm_eV": 4.05, "onset_above_band_gap_eV": 0.1, "onset_of_direct_absorption_at_10_per_μm_eV": 5.01, "direct_absorption_at_589_nm_per_μm": 0, "efficiency_of_an_ideal_solar_cell_0.5_μm_thick_by_direct_absorption_percent": 0.0}, "structure": {"cell": {"a": 7.023, "b": 7.882, "c": 8.906, "alpha": 75.78, "beta": 67.14, "gamma": 76.16}, "sites": [["N", "2i", 0.2193, 0.042, 0.2123], ["H", "2i", -0.0006, 0.8051, 0.4698], ["H", "2i", 0.121, 0.5458, 0.1181], ["H", "2i", 0.1233, 0.9033, 0.092], ["H", "2i", 0.1782, 0.6438, 0.4854], ["H", "2i", 0.2293, 0.4493, 0.2528], ["H", "2i", 0.2969, 0.3455, 0.4948], ["H", "2i", 0.3511, 0.1668, 0.317], ["H", "2i", 0.4326, 0.6647, 0.0574], ["H", "2i", 0.4746, 0.4492, 0.3556], ["Co", "2i", 0.0231, 0.7407, 0.7798], ["C", "2i", 0.2354, 0.357, 0.8503], ["C", "2i", 0.2435, 0.9045, 0.1394], ["C", "2i", 0.2811, 0.0385, 0.706], ["C", "2i", 0.3702, 0.0519, 0.2638], ["C", "2i", 0.415, 0.7708, 0.1215], ["C", "2i", 0.4292, 0.2198, 0.8223], ["C", "2i", 0.4505, 0.0738, 0.7517], ["O", "2i", 0.0645, 0.3065, 0.9467], ["O", "2i", 0.0977, 0.7529, 0.5287], ["O", "2i", 0.1951, 0.1616, 0.6223], ["O", "2i", 0.1927, 0.4324, 0.1619], ["O", "2i", 0.24, 0.883, 0.7608], ["O", "2i", 0.2579, 0.5129, 0.7759], ["O", "2i", 0.323, 0.4512, 0.4078]], "relaxed_in": "r²SCAN+U+rVV10 (U = 2.3 eV on Co)", "starting_structure": "a measured one from the Crystallography Open Database"}, "ground_state": {"method": "r²SCAN+U+rVV10", "program": "dft", "energy_above_hull_meV_per_atom": 128, "magnetic_order": "ferromagnetic", "kind_of_order_is_decided_in_this_method": false}, "notes_on_the_results": {"notes": ["Every transition is moved up by 1.02 eV, which makes the least direct gap 4.02 eV, as in HSE06. The band gap in HSE06 is 3.95 eV, and without phonons nothing is absorbed between the two.", "The transition across r²SCAN+U+rVV10's least direct gap, at Γ, is weak: its Kane energy 2|p|²/m is 0.19 eV, as a mean over polarisations. The first transition at that point whose mean Kane energy is 1 eV or more lies 1.37 eV higher.", "Some polarisation reaches 1 per μm at 4.02 eV, and at 4.56 eV all of them do, a spread of 0.54 eV. The first polarisation lies at 9° from b and the last nearly perpendicular to the ab plane, 86° apart.", "Up to 11 eV, the mean ε₂, smoothed by 0.1 eV, has peaks of 2.3 at 5.5 eV, 2.6 at 6.7 eV and 1.6 at 8.7 eV.", "The remaining notes are on the crystal's structure and ground state.", "The magnetic order is undecided, since the lowest states are too close to rank with confidence.", "The gap depends on the order: in r²SCAN+U+rVV10 and on the same k-points, another state, with opposed spins and no net moment, has a gap that is 0.11 eV wider."]}, "run_times": {"this_property": ["HSE06 single point with band energies (50 atoms, 18 k-points, bands at 8 k-points, spin-polarised): 2.1 min on 16 vCPUs (AMD EPYC).", "r²SCAN+U+rVV10 single point with independent-particle optics (50 atoms, 96 k-points, 226 bands, k·p interpolation between the k-points, spin-polarised): 5.0 min on 16 vCPUs (Intel Xeon).", "r²SCAN+U+rVV10 single point with independent-particle optics (50 atoms, 96 k-points, 1 k-point for the optics, 78 empty bands, spin-polarised): 4.2 min on 16 vCPUs (Intel Xeon).", "Together these used 3.0 vCPU-hours."]}}